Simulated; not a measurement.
{"formula": "Er2RuIn", "space_group": "P4/mmm", "property": "surface energy and work function", "of": {"face": "(0 0 1)", "terminations": ["In, with Er at 2.19 Å beneath it as cut", "Er, with Ru at 1.61 Å beneath it as cut"]}, "method": {"name": "r²SCAN on a slab", "program": "our DFT code", "known_error": "In our r²SCAN tests, work functions were 0.2 eV too low on average and up to 0.7 (37 faces of 16 crystals), and five elements' mean surface energies within 21% of measurement; compounds' are untested."}, "notes": ["The surface stress is rough: in our test on one face of a metal, it went from 0.8 to 1.9 N/m with the mesh and the thickness.", "The cut breaks 34.1 Er–In (3.27 Å) bonds per nm², for the two new faces together.", "The slab's two sides differ, so its energy and stress are their means, and any pair of numbers is in the order of the terminations.", "The slab is bare and stoichiometric. A learned potential (PET-OMat) chose its cut and starting positions, from which r²SCAN relaxed it, with its middle held. A reconstruction may have been missed, and no other thickness was tried.", "The remaining notes are on the crystal's structure and ground state.", "Er is calculated as trivalent, with its 4f electrons held in the core, so their moment and levels are left out. Its PAW file is pslibrary's, regenerated with an added f projector that was set by agreement with VASP."], "caution": "Some of these results are doubtful; see the notes after them.", "structure": {"cell": {"a": 3.426, "c": 7.59}, "sites": [["Er", "2g", 0, 0, 0.2116], ["Ru", "1c", 0.5, 0.5, 0], ["In", "1d", 0.5, 0.5, 0.5]], "relaxed_in": "r²SCAN", "starting_structure": "a measured one from the Crystallography Open Database", "slab": {"atoms": 8, "thickness_A": 15.2, "surface_cell": {"a": 3.43, "b": 3.43, "gamma": 90.0}}}, "values": {"mean_surface_energy_J_per_m2": 1.08, "work_function_eV": [3.81, 2.88], "mean_tensile_surface_stress_averaged_over_directions_N_per_m": 1.1, "outer_atoms_move_out_from_slab_middle_A": [{"In": -0.06}, {"Er": -0.05}]}, "ground_state": {"method": "r²SCAN", "program": "our DFT code", "energy_above_hull_meV_per_atom": 0, "magnetic_order_without_4f_moments": "none"}, "notes_on_the_results": {"notes": ["The final run, on a finer mesh than the relaxation's, leaves forces of up to 0.11 eV/Å, so the moves are rough."]}, "run_times": {"this_property": ["The learned potential PET-OMat, first guess at the structure, which DFT may not use (4 atoms): 7 s on 4 vCPUs (AMD EPYC).", "The learned potential PET-OMat, screening and relaxations of candidate slabs, 3 runs (at most 112 atoms): from 33 s (1 face) to 2.2 min (14 faces) on 16 vCPUs, summing to 3.3 min.", "Our DFT code, r²SCAN relaxation in a fixed cell (8 atoms, 121 k-points, cell with vacuum, 4 steps): 46 s on 4 vCPUs (Intel Xeon).", "Our DFT code, r²SCAN relaxation in a fixed cell, 3 runs (cell with vacuum): from 61 s (20 atoms, 55 k-points, 4 steps) to 1.8 min (24 atoms, 44 k-points, 5 steps) on 16 vCPUs (Intel Xeon), summing to 4.0 min.", "Our DFT code, r²SCAN single point, 5 runs: from 25 s (4 atoms, 2,304 k-points) to 65 s (8 atoms, 256 k-points, cell with vacuum) on 4 vCPUs (Intel Xeon), summing to 4.2 min.", "Our DFT code, r²SCAN single point, 3 runs (cell with vacuum): from 1.8 min (20 atoms, 128 k-points) to 2.4 min (24 atoms, 96 k-points) on 16 vCPUs (Intel Xeon), summing to 6.2 min.", "Together these used 3.9 vCPU-hours.", "These runs were for 4 cuts of its faces together."]}}